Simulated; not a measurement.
{"formula": "LaIrGe3", "space_group": "I4mm", "property": "vacancy", "of": {"defect": "Ge vacancy", "site": ["Ge", "2a", 0, 0, 0.5781], "charge": 0}, "method": {"name": "r²SCAN supercell, relaxed in a fixed cell", "program": "dft", "known_error": "In 25 pure metals the vacancy's energy was 0.3 eV from the measured one on average and up to 1.1 eV off; no alloy or metallic compound was checked, and of magnetic compounds only two oxides, whose O vacancies were 0.3 and 0.9 eV too high."}, "notes": ["It is in a supercell of 50 atoms that repeats every 10.0 Å.", "In the compound the chemical potential of Ge is at most its element's, and wherever it is lower, the vacancy costs less by as much.", "An element's sites are numbered in the order in which the structure lists them.", "The values leave out spin–orbit coupling."], "values": {"formation_energy_with_its_atom_put_in_its_element_eV": 1.88, "the_same_with_no_atom_moved_eV": 1.98, "element_as": "Ge (space group Fd-3m)", "change_of_net_moment_muB": 0.0}, "structure": {"cell": {"a": 4.452, "c": 10.092}, "sites": [["La", "2a", 0, 0, 0], ["Ir", "2a", 0, 0, 0.3397], ["Ge", "2a", 0, 0, 0.5781], ["Ge", "4b", 0, 0.5, 0.2365]], "relaxed_in": "r²SCAN", "starting_structure": "a calculated one from the Materials Project"}, "ground_state": {"method": "r²SCAN", "program": "dft", "energy_above_hull_meV_per_atom": 0, "magnetic_order": "none"}, "notes_on_the_results": {"notes": ["Of the sites that DFT relaxed, the cheapest is Ge1. The energy with no atom moved is rough, since it adds the gain by relaxing as found on the relaxation's coarser k-points.", "Relaxing moves the nearest atoms: 1 Ir by 0.05 Å outwards; 4 Ge by 0.07 Å inwards on average.", "The final run's finer k-points raised the vacancy's energy by 0.11 eV, which is included. A learned potential (PET-OMat) gave DFT its first guesses, and found no other low minimum by pushing the atoms around this vacancy. Also relaxed: Ge2, 0.09 eV higher (its largest move is Ir's 0.15 Å)."]}, "run_times": {"this_property": ["The learned potential PET-OMat, relaxations of a supercell with a vacancy (49 atoms, 2 defect positions): 29 s on 16 vCPUs (Intel Xeon).", "r²SCAN relaxation in a fixed cell, 3 runs (18 k-points): from 55 s (49 atoms, 4 steps) to 4.0 min (49 atoms, 5 steps) on 16 vCPUs (Intel Xeon), summing to 7.0 min.", "r²SCAN single point, 9 runs: from 19 s (5 atoms, 1,500 k-points) to 11 min (49 atoms, 150 k-points) on 16 vCPUs (Intel Xeon), summing to 27 min.", "r²SCAN single point (5 atoms, 180 k-points): 29 s on 4 vCPUs (Intel Xeon).", "Together these used 9.2 vCPU-hours.", "Its runs, timed or not, include those on the perfect crystal, but not any shared ones behind its element's energy."]}}